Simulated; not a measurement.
{"material": "amorphous SiO₂/largely crystalline HfO₂ with an oxide layer of Ga, at 10.9×10¹⁴ cations/cm²", "family": "thinner and thicker dipole layers between amorphous silica and largely crystalline hafnia", "design": {"dopant": "Ga", "codopant": null, "share": 50, "cations": 12}, "added_cations_1e14_per_cm2": {"Ga": 10.88}, "method": "Learned potentials made this structure. NEP89 quenched the two films, and PET-MAD relaxed them, and then, with every mass set to 25 u, melted the middle of the stack at 5000 K, held it at 3200 K for 4.5 ps, cooled it to 1400 K in 9 ps and then to 100 K, and relaxed it. r²SCAN at 500 eV (PAW, Γ point, dipole correction) then relaxed it for up to 12 steps, towards 0.12 eV/Å. Atoms tagged 0 stayed where the potentials put them, and those tagged 2 moved as one body. The undoped stacks' and crystalline oxides' values were calculated beforehand in the DFT code, with the same PAW files. A threshold shift is the vacuum step of a blank, which is the same stack with a layer of HfO₂, less this stack's. The blank's layer has as many cations as this one. What HSE06 adds to the blank is taken from a blank with eight. No cell was tested for whether bonds still join the silica to the hafnia.", "check_against_measurements": "At this dose the method failed its check. With La, Al and Y, mean shifts from the blank were 0.37 V off, where predicting no shift gives 0.29, though the three came out in the measured order. From the stack with no layer, which wasn't the check's zero, they were 0.20 V off. The measured values were interpolated or scaled from other doses, and the other elements and quantities are unchecked at this one. No measured shift was compared for Ga.", "limits": "There is no silicon channel, gate metal or fixed charge, and the layer was put at the interface by hand. The potentials have no explicit long-range electrostatics. PET-MAD's energies favour large dipoles more than r²SCAN's do, so it probably exaggerates differences between layers. The slab's free faces can set its gap. The melt's height is fixed by an assumed volume for each oxide, which the added thickness mostly repeats.", "note": "This is one small glass. Its step scatters from glass to glass by 0.6 to 1.2 V, depending on the layer, so only the mean of many is a prediction. A state's shares are as the DFT code divides it among the atoms, and another division would give other shares.", "zero_of_the_shifts": "The blank only adds HfO₂ to HfO₂, which should shift nothing, yet its vacuum step lies 0.41 ± 0.05 V from that of the stack with no layer, for an unknown cause. So the zero of these shifts is unsure by about that much, and those from the blank were mostly more negative than the measured ones.", "threshold_shift_of_all_cells_V": {"mean": 0.132, "standard_error": 0.076, "cells": 128, "mean_from_the_stack_with_no_layer": 0.542}, "r2SCAN": {"vacuum_step_hafnia_less_silica_eV": -1.649, "slab_gap_eV": 3.773, "highest_filled_state_shares": {"O": 0.96, "Si": 0.0, "Hf": 0.04, "Ga": 0.0}, "lowest_empty_state_shares": {"O": 0.56, "Si": 0.02, "Hf": 0.04, "Ga": 0.38}, "threshold_shift_V": 0.581, "largest_force_left_eV_per_angstrom": 0.12, "dopants": {"Ga": {"effective_coordination_number": 3.97, "oxygen_bond_angstrom": 1.853, "share_of_its_oxygens_on_Si": 0.3, "share_of_its_oxygens_on_Hf": 0.41}}, "Si_O_Si_bridges": 44, "oxygens_on_one_Si": 8, "O_O_bonds": 0}, "structure_from_the_learned_potentials": {"cell_angstrom": [10.5, 10.5, 30.0], "elements": "O O Si O Si O Si O O O O Si O Si O O Si O O O O O O Si O O O O Si O O O Si Si Si O O Si O O Si O Si O O Si Si O O Si O Si Si O Si Si O O O O O O O O O O O Si O O Si Si Hf O O Hf O Hf Hf O O O O O O Hf O Hf O O O O O Hf Hf O Hf Hf O O Hf Hf O O Hf Hf Hf O O Hf O Hf O O O O O O Hf Hf O O O Hf O Hf O O O O O O O O O O O O Hf O O O Hf Hf O Ga O O O O O O Ga O O Ga Ga O O Ga Ga O O Ga Ga Ga Ga O O O O O Ga Ga", "tags": "111000110001001010101111110011110111101001001100010100001011100110110101222222112212222211212222122111211211212111222212121211211121111121121121111111111111111111111111111111", "positions_angstrom": [[5.359, 2.633, 12.607], [4.844, 4.674, 10.03], [0.66, 6.27, 11.072], [10.055, 2.446, 9.217], [4.059, 4.326, 6.267], [10.076, 6.903, 8.059], [2.878, 7.162, 13.055], [8.114, 8.886, 12.369], [9.13, 8.247, 6.18], [6.52, 6.773, 8.022], [8.006, 0.011, 6.112], [4.68, 8.827, 10.982], [5.602, 4.932, 6.201], [1.937, 6.441, 5.959], [1.354, 7.251, 9.966], [5.473, 0.71, 6.85], [6.938, 2.558, 12.204], [7.048, 4.171, 8.254], [5.758, 7.604, 15.755], [9.766, 10.467, 7.965], [9.367, 0.544, 10.506], [5.571, 7.848, 10.092], [3.829, 9.718, 9.907], [3.034, 0.621, 9.68], [4.974, 2.635, 8.944], [9.702, 6.699, 11.693], [3.003, 5.303, 5.421], [2.064, 6.485, 7.585], [0.333, 10.468, 11.022], [7.456, 1.03, 12.281], [2.244, 3.351, 9.668], [3.635, 6.168, 14.102], [3.913, 1.186, 6.694], [9.029, 8.121, 11.274], [6.115, 3.68, 9.507], [3.939, 0.621, 13.579], [1.798, 6.267, 12.221], [9.46, 9.825, 6.475], [7.069, 3.168, 10.696], [7.665, 1.368, 8.307], [1.809, 9.397, 6.217], [8.16, 7.896, 9.929], [6.841, 5.403, 7.199], [6.835, 9.361, 8.226], [10.405, 8.925, 11.034], [0.638, 3.341, 10.112], [6.793, 7.977, 9.081], [0.389, 10.054, 5.691], [3.007, 0.001, 5.984], [3.933, 1.896, 12.517], [3.948, 2.685, 5.975], [3.738, 3.769, 9.152], [1.074, 7.456, 8.42], [0.328, 6.162, 5.654], [9.141, 1.09, 8.981], [9.542, 6.713, 6.532], [2.778, 2.878, 13.121], [3.537, 4.511, 7.748], [3.586, 1.463, 11.0], [5.656, 9.739, 11.897], [0.302, 4.915, 10.234], [3.166, 1.264, 8.139], [1.465, 8.93, 7.78], [0.58, 2.872, 11.677], [3.804, 7.903, 11.944], [2.218, 7.992, 5.455], [1.029, 0.249, 12.448], [7.014, 10.032, 12.742], [8.254, 5.712, 6.419], [1.443, 0.4, 9.905], [6.946, 0.243, 7.356], [1.19, 3.146, 13.166], [9.542, 8.763, 24.141], [2.538, 2.266, 22.573], [7.787, 4.67, 24.568], [7.79, 0.855, 23.053], [9.536, 2.268, 22.57], [4.289, 0.855, 23.056], [4.248, 5.017, 19.274], [7.684, 3.618, 20.437], [2.538, 7.513, 22.556], [0.79, 9.907, 24.573], [7.685, 8.864, 20.659], [7.793, 9.912, 24.574], [9.54, 4.986, 22.753], [6.04, 8.764, 24.145], [6.038, 10.24, 22.764], [0.792, 6.101, 23.036], [7.842, 3.437, 13.198], [7.449, 3.886, 17.388], [4.286, 9.911, 24.579], [0.795, 8.937, 20.659], [9.545, 7.514, 22.553], [2.54, 3.519, 24.154], [6.039, 3.522, 24.149], [7.788, 2.226, 24.525], [2.516, 2.393, 20.468], [9.538, 3.52, 24.152], [9.541, 10.24, 22.758], [6.06, 6.067, 19.021], [4.308, 10.377, 19.023], [7.861, 5.065, 19.08], [4.291, 2.224, 24.529], [4.204, 3.676, 20.825], [6.021, 7.617, 20.402], [0.79, 0.854, 23.052], [9.51, 2.449, 20.449], [0.752, 6.379, 20.86], [0.79, 7.465, 24.512], [9.495, 7.721, 20.444], [0.79, 4.664, 24.57], [0.813, 5.092, 19.198], [0.302, 7.25, 15.709], [4.314, 6.393, 20.9], [6.04, 4.987, 22.748], [7.793, 7.471, 24.507], [6.035, 2.266, 22.569], [2.542, 4.984, 22.756], [2.435, 7.726, 20.391], [7.79, 6.104, 23.034], [0.781, 3.647, 20.65], [4.291, 4.668, 24.57], [7.803, 6.363, 20.863], [2.54, 8.762, 24.144], [0.724, 1.129, 20.846], [7.79, 10.256, 19.165], [0.786, 2.221, 24.526], [9.378, 4.437, 15.632], [0.212, 10.114, 16.907], [7.794, 1.118, 20.906], [6.042, 7.517, 22.555], [2.15, 0.413, 15.291], [9.646, 3.792, 18.772], [2.506, 0.873, 18.974], [9.415, 1.102, 18.925], [0.569, 2.408, 16.975], [4.293, 7.47, 24.507], [6.002, 8.84, 18.712], [5.942, 2.404, 20.452], [2.54, 10.238, 22.76], [4.112, 8.877, 20.341], [4.254, 1.103, 20.861], [4.29, 6.103, 23.035], [0.628, 10.316, 19.108], [4.468, 10.185, 16.907], [7.307, 0.766, 15.646], [1.902, 8.712, 18.379], [5.354, 3.353, 18.727], [7.456, 10.085, 17.038], [9.547, 6.278, 18.93], [2.542, 3.697, 18.849], [3.625, 2.629, 16.371], [0.425, 5.469, 15.448], [9.472, 9.039, 18.918], [6.844, 10.085, 14.34], [4.007, 1.0, 15.605], [0.47, 1.047, 15.766], [6.037, 0.91, 19.05], [0.257, 2.132, 14.12], [5.588, 3.359, 16.883], [9.164, 3.149, 14.33], [4.618, 5.018, 16.867], [2.573, 6.224, 19.044], [2.253, 10.135, 13.62], [9.226, 3.187, 17.049], [0.933, 8.434, 16.82], [4.609, 6.286, 15.593], [5.854, 1.894, 15.741], [8.848, 1.784, 15.717], [1.289, 4.991, 17.017], [2.244, 8.375, 13.919], [0.808, 4.55, 13.86], [2.153, 3.361, 17.042], [5.96, 8.992, 16.815]]}, "structure_after_r2SCAN": {"cell_angstrom": [10.5, 10.5, 30.0], "elements": "O O Si O Si O Si O O O O Si O Si O O Si O O O O O O Si O O O O Si O O O Si Si Si O O Si O O Si O Si O O Si Si O O Si O Si Si O Si Si O O O O O O O O O O O Si O O Si Si Hf O O Hf O Hf Hf O O O O O O Hf O Hf O O O O O Hf Hf O Hf Hf O O Hf Hf O O Hf Hf Hf O O Hf O Hf O O O O O O Hf Hf O O O Hf O Hf O O O O O O O O O O O O Hf O O O Hf Hf O Ga O O O O O O Ga O O Ga Ga O O Ga Ga O O Ga Ga Ga Ga O O O O O Ga Ga", "tags": "111000110001001010101111110011110111101001001100010100001011100110110101222222112212222211212222122111211211212111222212121211211121111121121121111111111111111111111111111111", "positions_angstrom": [[5.097, 2.397, 12.571], [4.838, 4.659, 10.021], [0.532, 6.226, 10.993], [10.055, 2.446, 9.217], [4.059, 4.326, 6.267], [10.076, 6.903, 8.059], [2.746, 6.996, 12.89], [7.896, 8.77, 12.365], [9.13, 8.247, 6.18], [6.52, 6.773, 8.022], [8.006, 0.011, 6.112], [4.539, 8.748, 10.88], [5.602, 4.932, 6.201], [1.937, 6.441, 5.959], [1.249, 7.299, 9.985], [5.473, 0.71, 6.85], [6.666, 2.406, 12.148], [7.048, 4.171, 8.254], [5.347, 7.342, 15.839], [9.766, 10.467, 7.965], [9.276, 0.526, 10.496], [5.553, 7.825, 10.07], [3.72, 9.628, 9.778], [2.914, 0.53, 9.619], [4.918, 2.629, 8.902], [9.598, 6.629, 11.686], [3.003, 5.303, 5.421], [2.064, 6.485, 7.585], [0.225, 10.429, 10.991], [7.294, 0.918, 12.331], [2.217, 3.376, 9.695], [3.593, 6.007, 13.842], [3.913, 1.186, 6.694], [8.913, 8.063, 11.321], [6.072, 3.644, 9.465], [3.575, 0.42, 13.596], [1.682, 6.046, 12.104], [9.46, 9.825, 6.475], [6.919, 2.97, 10.646], [7.665, 1.368, 8.307], [1.809, 9.397, 6.217], [8.157, 7.877, 9.91], [6.841, 5.403, 7.199], [6.835, 9.361, 8.226], [10.277, 8.904, 11.182], [0.596, 3.371, 10.096], [6.793, 7.977, 9.081], [0.389, 10.054, 5.691], [3.007, 0.001, 5.984], [3.645, 1.701, 12.53], [3.948, 2.685, 5.975], [3.71, 3.773, 9.157], [1.074, 7.456, 8.42], [0.328, 6.162, 5.654], [9.141, 1.09, 8.981], [9.542, 6.713, 6.532], [2.526, 2.695, 13.179], [3.537, 4.511, 7.748], [3.374, 1.334, 10.982], [5.437, 9.712, 11.82], [0.196, 4.929, 10.08], [3.166, 1.264, 8.139], [1.465, 8.93, 7.78], [0.437, 2.956, 11.663], [3.608, 7.813, 11.779], [2.218, 7.992, 5.455], [0.915, 0.303, 12.387], [6.777, 9.913, 12.709], [8.254, 5.712, 6.419], [1.322, 0.282, 9.834], [6.946, 0.243, 7.356], [0.949, 3.062, 13.202], [8.69, 8.5, 24.043], [1.686, 2.002, 22.474], [6.935, 4.406, 24.47], [6.939, 0.592, 22.955], [8.684, 2.005, 22.472], [3.437, 0.592, 22.958], [3.459, 4.788, 19.212], [6.901, 3.364, 20.33], [1.687, 7.25, 22.458], [-0.062, 9.644, 24.475], [6.882, 8.612, 20.597], [6.941, 9.648, 24.476], [8.688, 4.723, 22.655], [5.189, 8.501, 24.047], [5.187, 9.977, 22.666], [-0.06, 5.838, 22.938], [7.464, 3.405, 13.112], [6.766, 3.72, 17.174], [3.435, 9.648, 24.481], [-0.018, 8.676, 20.543], [8.693, 7.25, 22.455], [1.689, 3.256, 24.056], [5.188, 3.259, 24.051], [6.936, 1.962, 24.427], [1.704, 2.134, 20.375], [8.686, 3.257, 24.054], [8.69, 9.977, 22.66], [5.249, 5.874, 18.918], [3.477, 10.109, 18.941], [7.02, 4.807, 18.956], [3.439, 1.96, 24.431], [3.41, 3.408, 20.73], [5.216, 7.38, 20.318], [-0.062, 0.591, 22.954], [8.704, 2.212, 20.347], [-0.079, 6.127, 20.767], [-0.062, 7.202, 24.414], [8.668, 7.465, 20.339], [-0.062, 4.4, 24.472], [0.006, 4.85, 19.112], [-0.096, 7.13, 15.523], [3.503, 6.13, 20.819], [5.188, 4.724, 22.65], [6.941, 7.208, 24.409], [5.183, 2.003, 22.471], [1.69, 4.721, 22.658], [1.63, 7.483, 20.311], [6.939, 5.841, 22.936], [-0.024, 3.388, 20.549], [3.44, 4.405, 24.472], [6.971, 6.099, 20.768], [1.688, 8.499, 24.046], [-0.1, 0.866, 20.753], [6.982, 10.036, 19.121], [-0.066, 1.957, 24.428], [8.871, 4.275, 15.472], [-0.437, 9.931, 16.812], [6.964, 0.872, 20.812], [5.19, 7.254, 22.457], [1.598, 0.134, 15.23], [8.862, 3.544, 18.66], [1.698, 0.649, 18.884], [8.618, 0.869, 18.84], [-0.08, 2.21, 16.89], [3.442, 7.207, 24.409], [5.237, 8.638, 18.66], [5.134, 2.159, 20.362], [1.688, 9.975, 22.662], [3.324, 8.617, 20.273], [3.425, 0.839, 20.769], [3.438, 5.84, 22.937], [-0.181, 10.081, 19.019], [3.768, 9.917, 16.823], [6.735, 0.604, 15.588], [1.249, 8.54, 18.318], [4.732, 3.234, 18.662], [6.747, 9.958, 17.012], [8.709, 6.018, 18.837], [1.794, 3.461, 18.785], [2.975, 2.376, 16.401], [-0.095, 5.338, 15.384], [8.66, 8.813, 18.833], [6.473, 9.891, 14.279], [3.439, 0.802, 15.574], [-0.057, 0.853, 15.68], [5.188, 0.688, 18.963], [-0.124, 2.044, 14.034], [4.905, 3.159, 16.8], [8.742, 2.937, 14.211], [3.906, 4.793, 16.726], [1.774, 5.992, 18.984], [1.925, 9.904, 13.564], [8.576, 3.05, 16.887], [0.403, 8.315, 16.693], [4.212, 6.056, 15.496], [5.233, 1.671, 15.702], [8.286, 1.614, 15.559], [0.579, 4.797, 17.014], [2.041, 8.146, 13.79], [0.708, 4.441, 13.99], [1.483, 3.18, 16.967], [5.307, 8.813, 16.78]]}, "run_times": ["melt and quench of 2 cells with the learned potential PET-MAD, 64 runs (174 atoms): 2,351 to 6,699 s each on 4 vCPUs (AMD EPYC, Intel Xeon).", "r²SCAN relaxation, 128 runs (174 atoms): 99 to 1,350 s each on 16 vCPUs (AMD EPYC, Intel Xeon).", "HSE06 single point, 4 runs (174 atoms): 418 to 975 s each on 16 vCPUs (AMD EPYC, Intel Xeon)."]}